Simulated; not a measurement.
{"formula": "Co3NiSi4", "space_group": "R3", "property": "orbital make-up of the electronic states", "method": {"name": "r²SCAN, with Löwdin's projections of the states", "program": "our DFT code", "known_error": "In our tests on 61 crystals, our DFT code and VASP agreed within 0.05 eV on a centre and 1 point on a share nine times in ten, but another choice of orbitals often changes a share by 10 to 60% of itself, and typically moves a centre by 0.1 eV, or by 0.3 for an early metal's d and 0.7 for a metal's p."}, "notes": ["Our DFT code projects the states on free atoms' orbitals, made orthogonal by Löwdin's method, and our own script averages over energy, so counts and shares are approximate.", "A shell's centre is the mean energy of the middle 80% of its filled states, over all its element's atoms, and its marks are the means around their 10% and 90% points. Its count includes its share of the bonds, so a formally empty shell has one too.", "Energies are from the Fermi level, and states are counted down to −12 eV, or −17 for Si 3p. A shell may have gaps between its marks, so its centre is a mean and needn't be a level. Weight in a distant band can pull a mark far out, and the centre too.", "Densities of states are of both spins, and are converged to about 5%, except beside narrow peaks and in dips. Those at the Fermi level are averaged over about 0.1 eV, so beside a steep edge they take in its tail.", "The rest of the states lies in shells that aren't named, such as most elements' outer s, or in no orbital, as between the atoms. Most metals' empty p shells aren't projected on, so their neighbours' counts and shares take in part of that weight.", "The remaining notes are on the crystal's structure and ground state.", "r²SCAN puts the magnetic metals Cr, Fe and Co too low in energy beside many of their compounds, so one that has been made can seem unstable, most of all where that element is among its competing phases."], "values": {"filled_shells": {"Co 3d": {"electrons_per_atom": 8.1, "centre_eV": -2.61, "lower_mark_eV": -5.1, "upper_mark_eV": -1.0}, "Ni 3d": {"electrons_per_atom": 8.9, "centre_eV": -3.31, "lower_mark_eV": -5.4, "upper_mark_eV": -1.5}, "Si 3p": {"electrons_per_atom": 2.9, "centre_eV": -5.88, "lower_mark_eV": -10.7, "upper_mark_eV": -2.4}}, "states_at_the_fermi_level_per_eV_per_atom": 0.41, "mean_states_per_eV_per_atom_in_ranges_from_the_fermi_level": {"−1.5 to 0 eV": 0.57, "−0.3 to 0 eV": 0.31, "0 to 0.3 eV": 0.44, "0 to 1.5 eV": 0.33}, "shares_at_the_fermi_level_percent": {"Co 3d": 60, "Si 3p": 21, "Ni 3d": 11, "the rest": 7}, "states_at_the_fermi_level_per_eV_per_atom_of_its_element": {"Co 3d": 0.65, "Ni 3d": 0.37, "Si 3p": 0.17}}, "structure": {"cell": {"a": 6.212, "c": 7.64}, "sites": [["Co", "9b", 0.0281, 0.7613, 0], ["Ni", "3a", 0, 0, 0.5308], ["Si", "3a", 0, 0, 0.2251], ["Si", "9b", 0.1017, 0.3962, 0.4363]], "relaxed_in": "r²SCAN", "starting_structure": "a guess, made by putting other elements into another crystal's structure, and relaxing or resizing it with learned potentials"}, "ground_state": {"method": "r²SCAN", "program": "our DFT code", "energy_above_hull_meV_per_atom": 13, "magnetic_order": "none"}, "notes_on_the_results": {"notes": ["Within 1.5 eV of the Fermi level the density of states, per eV and atom and averaged over about 0.1 eV, is highest (1.16) at −1.05 eV. Within 1.5 eV of the Fermi level it is lowest (0.083) at −0.55 eV."]}, "run_times": {"this_property": ["Our DFT code, r²SCAN single point with density of states (8 atoms, 8×8×8 k-mesh, 15×15×15 k-mesh for the density of states): 33 s on 16 vCPUs (AMD EPYC)."]}}